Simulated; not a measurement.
{"formula": "NiPd12Bi3", "space_group": "P4/mmm", "property": "Bader charges", "method": {"name": "r²SCAN, with Bader's analysis of the density", "program": "our DFT code", "known_error": "In our tests on over 100 crystals, our DFT code's and VASP's mean charges of an element differed by 0.01 e in the median, and by about 0.3 e at most, in perchlorates, where our DFT code's match a calculation with all the electrons."}, "notes": ["Sites are numbered by element in the order of the structure's list, and are given only where an element's atoms differ by 0.05 e or more.", "A Bader charge is not an oxidation state: in a salt it's usually smaller, and in an alloy it also counts how the atoms share the space.", "Our own script averages the atoms' charges, and gives any maximum of the density on a bond between two like atoms of a non-metal or metalloid to those atoms.", "Electrons between the atoms, as in an electride, count as an atom's unless the density has a maximum there.", "The values leave out spin–orbit coupling.", "The remaining notes are on the crystal's structure and ground state.", "r²SCAN can give a metal moments that are too large, or that the real one lacks, and can choose the wrong order."], "structure": {"cell": {"a": 4.048, "c": 16.088}, "sites": [["Ni", "1a", 0, 0, 0], ["Pd", "1c", 0.5, 0.5, 0], ["Pd", "1d", 0.5, 0.5, 0.5], ["Pd", "2h", 0.5, 0.5, 0.2483], ["Pd", "4i", 0, 0.5, 0.1128], ["Pd", "4i", 0, 0.5, 0.3721], ["Bi", "1b", 0, 0, 0.5], ["Bi", "2g", 0, 0, 0.233]], "relaxed_in": "r²SCAN", "starting_structure": "a calculated one from the Alexandria database"}, "values": {"mean_charges_e": {"Ni": 0.38, "Pd": -0.21, "Bi": 0.71}, "charges_of_unlike_sites_e": {"Pd1": -0.17, "Pd2": -0.23, "Pd3": -0.23, "Pd4": -0.21, "Pd5": -0.2}, "mean_basin_volumes_Å3": {"Ni": 11.8, "Pd": 16.4, "Bi": 18.5}}, "ground_state": {"method": "r²SCAN", "program": "our DFT code", "energy_above_hull_meV_per_atom": 30, "magnetic_order": "antiferromagnetic"}, "run_times": {"this_property": ["Our DFT code, r²SCAN single point with Bader charges, with its SCF unconverged (32 atoms, 432 k-points, spin-polarised): 52 min on 16 vCPUs (Intel Xeon).", "Our DFT code, r²SCAN single point with Bader charges, out of memory (32 atoms, 432 k-points, spin-polarised): 2 s on 32 vCPUs (Intel Xeon).", "Our DFT code, r²SCAN single point with Bader charges (32 atoms, 432 k-points, spin-polarised): 22 min on 16 vCPUs (Intel Xeon).", "Together these used 20 vCPU-hours."]}}